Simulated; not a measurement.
{"formula": "C13H10F3N3O2", "space_group": "P-1", "property": "electric field gradients and quadrupole couplings", "method": {"name": "r²SCAN+rVV10", "program": "dft", "known_error": "In our tests on 74 crystals, 83 quadrupole couplings of various elements lay typically 10% from the measured ones, and within 25% four times in five, though small ones can be far off."}, "notes": ["The gradients are for atoms at rest. Vzz is the tensor's principal value of largest size. A coupling is the size of eQVzz/h, for the isotope's tabulated quadrupole moment Q (Stone, IAEA, INDC(NDS)-0833, 2021). A site's number counts its element's sites in the structure's order.", "Our tests had no ²H, and no ¹⁴N in a molecule. Where water or a CH₃, NH₃ or NH₄ group turns, a measured coupling is an average, and can be far smaller.", "The remaining notes are on the crystal's structure and ground state.", "In a crystal of molecules, the gap in r²SCAN+rVV10 was typically 35 to 45% narrower than by G₀W₀ in our tests."], "caution": "Some of these results are doubtful; see the notes after them.", "structure": {"cell": {"a": 4.948, "b": 6.144, "c": 20.158, "alpha": 84.24, "beta": 84.18, "gamma": 77.35}, "sites": [["C", "2i", 0.0237, 0.1575, 0.0708], ["C", "2i", 0.0845, 0.4476, 0.1352], ["C", "2i", 0.0907, 0.2593, 0.5903], ["C", "2i", 0.1151, 0.3202, 0.3694], ["C", "2i", 0.1191, 0.5504, 0.6592], ["C", "2i", 0.1384, 0.4142, 0.8956], ["C", "2i", 0.1457, 0.6075, 0.4361], ["C", "2i", 0.1675, 0.2277, 0.1175], ["C", "2i", 0.2216, 0.3354, 0.6373], ["C", "2i", 0.2217, 0.5454, 0.1839], ["C", "2i", 0.25, 0.3938, 0.4168], ["C", "2i", 0.2517, 0.6375, 0.7086], ["C", "2i", 0.2708, 0.501, 0.9409], ["H", "2i", 0.0888, -0.0118, 0.0553], ["H", "2i", 0.2085, 0.2414, 0.8842], ["H", "2i", 0.1827, 0.8135, 0.7181], ["H", "2i", 0.1898, 0.1207, 0.7895], ["H", "2i", 0.34, 0.1103, 0.1385], ["H", "2i", 0.4046, 0.2293, 0.6573], ["H", "2i", 0.4325, 0.2889, 0.4372], ["H", "2i", 0.4461, 0.3953, 0.9649], ["H", "2i", 0.4835, 0.2342, 0.2119], ["H", "2i", 0.51, 0.8378, 0.229], ["O", "2i", 0.1557, 0.7467, 0.1933], ["O", "2i", 0.3832, 0.0453, 0.7791], ["N", "2i", 0.1932, 0.7119, 0.958], ["N", "2i", 0.4239, 0.4046, 0.2173], ["N", "2i", 0.4505, 0.5061, 0.7387], ["F", "2i", 0.1901, 0.0561, 0.568], ["F", "2i", 0.2221, 0.1151, 0.3486], ["F", "2i", 0.2695, 0.6903, 0.4807]], "relaxed_in": "r²SCAN+rVV10", "starting_structure": "a measured one from the Crystallography Open Database"}, "values": {"sites": {"C1": {"Vzz_1e21_V_per_m2": 3.12, "asymmetry": 0.57}, "C2": {"Vzz_1e21_V_per_m2": 2.7, "asymmetry": 0.64}, "C3": {"Vzz_1e21_V_per_m2": 4.16, "asymmetry": 0.75}, "C4": {"Vzz_1e21_V_per_m2": -4.06, "asymmetry": 0.97}, "C5": {"Vzz_1e21_V_per_m2": 1.51, "asymmetry": 0.22}, "C6": {"Vzz_1e21_V_per_m2": 3.2, "asymmetry": 0.15}, "C7": {"Vzz_1e21_V_per_m2": 3.93, "asymmetry": 0.93}, "C8": {"Vzz_1e21_V_per_m2": 3.29, "asymmetry": 0.15}, "C9": {"Vzz_1e21_V_per_m2": 2.46, "asymmetry": 0.27}, "C10": {"Vzz_1e21_V_per_m2": 3.24, "asymmetry": 0.57}, "C11": {"Vzz_1e21_V_per_m2": 1.64, "asymmetry": 0.29}, "C12": {"Vzz_1e21_V_per_m2": 2.55, "asymmetry": 0.44}, "C13": {"Vzz_1e21_V_per_m2": 3.13, "asymmetry": 0.62}, "H1": {"Vzz_1e21_V_per_m2": 2.73, "asymmetry": 0.08, "isotope": "2H", "quadrupole_coupling_size_MHz": 0.188, "highest_NQR_line_MHz": 0.145}, "H2": {"Vzz_1e21_V_per_m2": 2.86, "asymmetry": 0.05, "isotope": "2H", "quadrupole_coupling_size_MHz": 0.198, "highest_NQR_line_MHz": 0.151}, "H3": {"Vzz_1e21_V_per_m2": 2.65, "asymmetry": 0.08, "isotope": "2H", "quadrupole_coupling_size_MHz": 0.183, "highest_NQR_line_MHz": 0.141}, "H4": {"Vzz_1e21_V_per_m2": 3.46, "asymmetry": 0.14, "isotope": "2H", "quadrupole_coupling_size_MHz": 0.239, "highest_NQR_line_MHz": 0.187}, "H5": {"Vzz_1e21_V_per_m2": 2.76, "asymmetry": 0.09, "isotope": "2H", "quadrupole_coupling_size_MHz": 0.191, "highest_NQR_line_MHz": 0.147}, "H6": {"Vzz_1e21_V_per_m2": 2.85, "asymmetry": 0.06, "isotope": "2H", "quadrupole_coupling_size_MHz": 0.197, "highest_NQR_line_MHz": 0.151}, "H7": {"Vzz_1e21_V_per_m2": 2.88, "asymmetry": 0.07, "isotope": "2H", "quadrupole_coupling_size_MHz": 0.199, "highest_NQR_line_MHz": 0.153}, "H8": {"Vzz_1e21_V_per_m2": 2.65, "asymmetry": 0.09, "isotope": "2H", "quadrupole_coupling_size_MHz": 0.183, "highest_NQR_line_MHz": 0.141}, "H9": {"Vzz_1e21_V_per_m2": 2.45, "asymmetry": 0.25, "isotope": "2H", "quadrupole_coupling_size_MHz": 0.169, "highest_NQR_line_MHz": 0.137}, "H10": {"Vzz_1e21_V_per_m2": 3.78, "asymmetry": 0.12, "isotope": "2H", "quadrupole_coupling_size_MHz": 0.261, "highest_NQR_line_MHz": 0.203}, "O1": {"Vzz_1e21_V_per_m2": -14.7, "asymmetry": 0.32, "isotope": "17O", "quadrupole_coupling_size_MHz": 9.13, "highest_NQR_line_MHz": 2.68}, "O2": {"Vzz_1e21_V_per_m2": -14.1, "asymmetry": 0.78, "isotope": "17O", "quadrupole_coupling_size_MHz": 8.75, "highest_NQR_line_MHz": 2.4}, "N1": {"Vzz_1e21_V_per_m2": -10.1, "asymmetry": 0.4, "Vzz_axis": "at 59° to its shortest bond (to C)", "isotope": "14N", "quadrupole_coupling_size_MHz": 5.0, "highest_NQR_line_MHz": 4.25}, "N2": {"Vzz_1e21_V_per_m2": -7.14, "asymmetry": 0.94, "Vzz_axis": "at 90° to the line to its nearest atom, an H", "isotope": "14N", "quadrupole_coupling_size_MHz": 3.53, "highest_NQR_line_MHz": 3.48}, "N3": {"Vzz_1e21_V_per_m2": -10.8, "asymmetry": 0.32, "Vzz_axis": "at 44° to its shortest bond (to C)", "isotope": "14N", "quadrupole_coupling_size_MHz": 5.32, "highest_NQR_line_MHz": 4.42}, "F1": {"Vzz_1e21_V_per_m2": 28.4, "asymmetry": 0.14}, "F2": {"Vzz_1e21_V_per_m2": 27.6, "asymmetry": 0.16}, "F3": {"Vzz_1e21_V_per_m2": 28.1, "asymmetry": 0.2}}}, "ground_state": {"method": "r²SCAN+rVV10", "program": "dft", "energy_above_hull_meV_per_atom": 330, "magnetic_order": "none"}, "notes_on_the_results": {"notes": ["By Löwdin's projections, N1's p orbital along the axis of Vzz holds 1.63 electrons, and the two across it 1.13 each on average; N2's p orbital along the axis of Vzz holds 1.55 electrons, and the two across it 1.19 each on average; N3's p orbital along the axis of Vzz holds 1.57 electrons, and the two across it 1.10 each on average. These counts move charge from anions to cations, so they compare only between sites with like neighbours, and to about 0.03 electron. In our tests such counts followed large changes of a gradient, but not always those of about 10%.", "Where the asymmetry is near 1, Vzz's sign and axis say little.", "The remaining notes are on the crystal's structure and ground state.", "Its volume ends 9% smaller than in the measured structure from which it began. The calculation leaves out thermal and zero-point expansion."]}, "run_times": {"this_property": ["r²SCAN+rVV10 single point with electric field gradients (62 atoms, 70 k-points): 18 s on 16 vCPUs (AMD EPYC).", "r²SCAN+rVV10 single point (62 atoms, 70 k-points): 33 s on 16 vCPUs (AMD EPYC).", "Together these used 14 vCPU-minutes."]}}